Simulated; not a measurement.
{"formula": "Ti2MnIr2CuAl2", "space_group": "P-4m2", "property": "Bader charges", "method": {"name": "r²SCAN, with Bader's analysis of the density", "program": "our DFT code", "known_error": "In our tests on over 100 crystals, our DFT code's and VASP's mean charges of an element differed by 0.01 e in the median, and by about 0.3 e at most, in perchlorates, where our DFT code's match a calculation with all the electrons."}, "notes": ["Sites are numbered by element in the order of the structure's list, and are given only where an element's atoms differ by 0.05 e or more.", "A Bader charge is not an oxidation state: in a salt it's usually smaller, and in an alloy it also counts how the atoms share the space.", "Our own script averages the atoms' charges, and gives any maximum of the density on a bond between two like atoms of a non-metal or metalloid to those atoms.", "Electrons between the atoms, as in an electride, count as an atom's unless the density has a maximum there.", "The values leave out spin–orbit coupling."], "values": {"mean_charges_e": {"Ti": 1.47, "Mn": -0.44, "Ir": -2.91, "Cu": -0.55, "Al": 1.93}, "charges_of_unlike_sites_e": {"Ir1": -3.01, "Ir2": -2.8}, "mean_basin_volumes_Å3": {"Ti": 8.9, "Mn": 13.8, "Ir": 25.8, "Cu": 14.0, "Al": 5.7}}, "structure": {"cell": {"a": 4.23, "c": 6.072}, "sites": [["Ti", "2g", 0, 0.5, 0.2397], ["Mn", "1a", 0, 0, 0], ["Ir", "1b", 0.5, 0.5, 0], ["Ir", "1d", 0, 0, 0.5], ["Cu", "1c", 0.5, 0.5, 0.5], ["Al", "2g", 0, 0.5, 0.7526]], "relaxed_in": "r²SCAN", "starting_structure": "a calculated one from the Open Quantum Materials Database"}, "ground_state": {"method": "r²SCAN", "program": "our DFT code", "energy_above_hull_meV_per_atom": 0, "magnetic_order": "none"}, "run_times": {"this_property": ["Our DFT code, r²SCAN single point with Bader charges (8 atoms, 810 k-points): 35 s on 4 vCPUs (AMD EPYC)."]}}